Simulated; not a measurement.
{"formula": "EuRuTeO6", "space_group": "P-31c", "property": "Mössbauer parameters", "of": {"nucleus": "151Eu"}, "method": {"name": "r²SCAN", "program": "dft", "known_error": "In our tests its isomer shifts missed 26 measured ones by 1.3 mm/s on average, of a range of 14."}, "notes": ["The parameters are for atoms at rest. Velocities are for the γ ray of 21.54 keV. The coupling is eQVzz, for the ground level's tabulated quadrupole moment Q of +903 mb (Stone, IAEA, INDC(NDS)-0833, 2021).", "The isomer shift is against EuF₃, from the density at the nucleus by a straight line that is fitted to the measured shifts of 26 sites. It spreads the shifts of Eu(II) about half as widely again as they are measured. For Eu(III) it has held only in oxides and a fluoride. Beside Cl and Br, r²SCAN left that ion partly divalent, and its shift 4 mm/s too low. We haven't compared this nucleus's calculated couplings with measured ones.", "Spin–orbit coupling is left out, which can move the gradients at and beside Eu and Te. In our tests it moved some heavy elements' by next to nothing, and Bi's in Bi₂Se₃ by over half.", "The gradients are those of the magnetic state, whose order, uneven filling of the orbitals or slight distortion can give a site a gradient or an asymmetry that the structure's symmetry forbids.", "In a metal, Eu that is really trivalent or of intermediate valence can come out too nearly divalent, with a shift that is several mm/s too low.", "The remaining notes are on the crystal's structure and ground state.", "r²SCAN can make the volume of a compound of divalent Eu 5% too small. It also binds trivalent Eu too weakly, by about 0.6 eV for each Eu atom beyond its usual error, in our test against measurement.", "The magnetic orders were compared without spin–orbit coupling, which is strong on Ru, and can change which is lowest.", "r²SCAN can give a metal moments that are too large, or that the real one lacks, and can choose the wrong order."], "caution": "The crystal's structure or ground state is in some doubt; see the notes after the results.", "values": {"sites": {"Eu": {"isomer_shift_mm_per_s": -6.1, "quadrupole_coupling_mm_per_s": null}}}, "structure": {"cell": {"a": 5.242, "c": 10.199}, "sites": [["Eu", "2b", 0, 0, 0], ["Ru", "2c", "1/3", "2/3", 0.25], ["Te", "2d", "2/3", "1/3", 0.25], ["O", "12i", 0.0087, 0.3727, 0.6441]], "relaxed_in": "r²SCAN", "starting_structure": "a calculated one from the Open Quantum Materials Database"}, "ground_state": {"method": "r²SCAN", "program": "dft", "energy_above_hull_meV_per_atom": 15, "magnetic_order": "ferrimagnetic"}, "notes_on_the_results": {"notes": ["At Eu the calculation gives a quadrupole coupling eQVzz of −6.71 mm/s, from Vzz = −5.34 at 55° to its shortest bond (to O) and η = 0.46, with Vzz in 10²¹ V/m².", "No quadrupole coupling is given as a value, since the f shell isn't half full, and this calculation can't be relied on for which of its orbitals are filled.", "No hyperfine field is given, since in our tests at Eu and Gd its contact part was 3 to 8 times the whole measured field.", "The remaining notes are on the crystal's structure and ground state.", "Its Eu has a moment of about 6 μB, which marks it as trivalent, or nearly so. The real trivalent ion has no moment in its ground state, since its orbital moment, which is left out here, cancels its spin. r²SCAN also puts its one empty majority-spin 4f level at or just above the Fermi level, which closes any real gap or makes it far too narrow.", "A distortion to a lower symmetry strains the crystal by up to 0.7% and shifts atoms by up to 0.02 Å, which is averaged out in the structure that is given.", "r²SCAN puts europium's filled 4f states too high, which often closes a gap, and then makes its magnetic order unreliable. In that functional the crystal's electrons nearly fill whole bands, so the real one may well be a semiconductor."]}, "run_times": {"this_property": ["r²SCAN single point with electric field gradients, 2 runs (18 atoms, spin-polarised): 2.4 min (360 k-points) and 3.4 min (768 k-points) on 16 vCPUs."]}}